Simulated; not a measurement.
{"formula": "BaLa2ZnS5", "space_group": "I4/mcm", "property": "point defect", "of": {"defect": "La on Ba's site"}, "method": {"name": "HSE06 supercell at one k-point, with the atoms held where r²SCAN left them after a search in PBEsol, and corrected for its size", "program": "VASP 6.6.1, with our DFT code for the band gap and the permittivities, and pydefect 0.10.1 for the correction", "known_error": "This sort of defect wasn't checked systematically, but donors' levels deeper than 0.1 eV were 0.3 eV from measured ones on average, and anion vacancies' 0.5 eV."}, "notes": ["Charges from +1 to −1 were calculated, in a supercell of 72 atoms whose images lie 11.3 Å apart. There, at one mean-value k-point, away from Γ, VASP relaxed ten defect structures with PBEsol, and then, with r²SCAN, the best at each charge that the defect held. A relaxation stops, often at its first step in the second functional, once it is predicted to gain under 4 meV more in the first or 8 meV in the second, and that gain is counted. One that runs out of steps may have up to 50 meV left. The size correction (after Kumagai and Oba) uses a static permittivity of 20 to 22 by axis.", "Only the nearest neighbours are listed, so longer bonds may be left out.", "A shallow level's depth isn't the hybrid's own, since the model takes its mass and permittivity from the study in r²SCAN.", "The remaining notes are on the crystal's structure and ground state.", "The gap in r²SCAN is typically 20 to 30% too narrow, by our tests."], "caution": "Some of these results are doubtful; see the notes after them.", "structure": {"cell": {"a": 8.009, "c": 13.671}, "sites": [["Ba", "4a", 0, 0, 0.25], ["La", "8h", 0.1632, 0.6632, 0], ["Zn", "4b", 0, 0.5, 0.25], ["S", "4c", 0, 0, 0], ["S", "16l", 0.1495, 0.6495, 0.3633]], "relaxed_in": "r²SCAN", "starting_structure": "a measured one from the Crystallography Open Database"}, "values": {"host_band_gap_eV": 2.33, "stable_charges": [1, 0], "transition_levels": [{"charges": "+1/0", "above_valence_band_eV": 2.32, "below_conduction_band_eV": 0.02, "kind": "shallow donor"}]}, "ground_state": {"method": "r²SCAN", "program": "our DFT code", "energy_above_hull_meV_per_atom": 0, "magnetic_order": "none"}, "notes_on_the_results": {"notes": ["VASP then ran HSE06 on two of the defect's structures and on the perfect cell, with the atoms held. Those are the states that were stable in r²SCAN or might become so, with any other spin that lay lowest in PBEsol but that neither of the two could hold, and the hybrid hasn't tested any other charge. The valence-band top is the perfect cell's highest level, moved by r²SCAN's step from its k-point to the true top, and the gap of 2.3 eV is HSE06's by our DFT code.", "As the Fermi level rises through the gap, the defect's charge goes from +1 to 0. (+1/0) is shallow: no deeper state of its electron was found, and a hydrogen-like model with a calculated band mass of 0.54 free-electron masses binds it by roughly 0.017 eV. No negative state was found to be stable in the gap.", "Counting from the valence-band top, the study from r²SCAN's energies, in the same gap, has (+1/0) shallow, about 0.017 eV from the conduction-band bottom by a hydrogen-like model.", "At a charge of +1, it has 10 S at 3.23 to 3.41 Å and 4 Zn at 4.00 Å, where Ba had 10 S at 3.42 Å and 4 Zn at 4.00 Å.", "In HSE06 some of the charge is in a band at a charge of 0, so that state is left out.", "Where La has a partly filled d or f shell, its levels are less sure, since its structures and spins come from semilocal functionals, and a hybrid too can misplace such a shell. Much of the conduction-band bottom lies on La, whose 4f levels r²SCAN misplaces, so the defect's levels are less sure than usual. At a charge of −1 the extra electrons spread widely from each of the search's usual starting structures that settled in PBEsol, whose conduction band lies too low. So four distorted starting structures were relaxed again at a k-point where that band lies 0.52 eV higher. None gave a settled structure with those electrons localised in the gap. A DX centre isn't ruled out.", "These further numbers aren't settled. A state at a charge of 0 isn't counted, since some of the charge is in a band. If it is counted, then by HSE06's own states, at +1 and 0, (+1/0) lies 0.17 eV inside the conduction band. The energy of so spread an electron depends on the cell. At its one k-point, the perfect crystal's lowest empty level lies 0.34 eV above the conduction-band bottom, and the electron gains up to 0.07 eV by exchange with itself."]}, "run_times": {"this_property": ["Our DFT code, r²SCAN single point (18 atoms, 3×3×3 k-mesh): 11 s on 4 vCPUs (AMD EPYC).", "Our DFT code, HSE06 single point with band energies (18 atoms, 3×3×3 k-mesh, bands at 1 k-point): 1.8 min on 16 vCPUs (AMD EPYC).", "Our DFT code, r²SCAN single point with band energies (18 atoms, 75 k-points, bands at 4 k-points): 19 s on 4 vCPUs (AMD EPYC).", "Our DFT code, r²SCAN DFPT Γ-point phonons, permittivity and Born charges with their ground state (18 atoms, 32 k-points, further k-points of its own for the field's response): 43 s on 16 vCPUs (AMD EPYC).", "pydefect, finite-size charge corrections, 14 runs: 2 to 4 s each on 4 vCPUs (AMD EPYC), summing to 47 s.", "Its runs, timed or not, include those on the perfect crystal, and the semilocal search for the defect's structures."]}}